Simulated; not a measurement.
{"formula": "NbVAs2", "space_group": "Pnma", "property": "orbital make-up of the electronic states", "method": {"name": "r²SCAN, with Löwdin's projections of the states", "program": "our DFT code", "known_error": "In our tests on 61 crystals, our DFT code and VASP agreed within 0.05 eV on a centre and 1 point on a share nine times in ten, but another choice of orbitals often changes a share by 10 to 60% of itself, and typically moves a centre by 0.1 eV, or by 0.3 for an early metal's d and 0.7 for a metal's p."}, "notes": ["Our DFT code projects the states on free atoms' orbitals, made orthogonal by Löwdin's method, and our own script averages over energy, so counts and shares are approximate.", "A shell's centre is the mean energy of the middle 80% of its filled states, over all its element's atoms, and its marks are the means around their 10% and 90% points. Its count includes its share of the bonds, so a formally empty shell has one too.", "Energies are from the Fermi level, and states are counted down to −17 eV. A shell may have gaps between its marks, so its centre is a mean and needn't be a level. Weight in a distant band can pull a mark far out, and the centre too.", "Densities of states are of both spins, and are converged to about 5%, except beside narrow peaks and in dips. Those at the Fermi level are averaged over about 0.1 eV, so beside a steep edge they take in its tail.", "The rest of the states lies in shells that aren't named, such as most elements' outer s, or in no orbital, as between the atoms. Most metals' empty p shells aren't projected on, so their neighbours' counts and shares take in part of that weight."], "caution": "The crystal's structure or ground state is in some doubt; see the notes after the results.", "structure": {"cell": {"a": 5.974, "b": 3.432, "c": 12.975}, "sites": [["Nb", "4c", -0.0034, 0.25, 0.1661], ["V", "4c", 0.0084, 0.25, 0.4136], ["As", "4c", 0.1691, 0.25, 0.6994], ["As", "4c", 0.1919, 0.25, 0.9658]], "relaxed_in": "r²SCAN", "starting_structure": "a calculated one from the Open Quantum Materials Database"}, "values": {"filled_shells": {"Nb 4d": {"electrons_per_atom": 4.4, "centre_eV": -2.74, "lower_mark_eV": null, "upper_mark_eV": -0.6}, "V 3d": {"electrons_per_atom": 3.9, "centre_eV": -1.76, "lower_mark_eV": -4.8, "upper_mark_eV": -0.5}, "As 4s": {"electrons_per_atom": 1.5, "centre_eV": -11.62, "lower_mark_eV": -12.8, "upper_mark_eV": -8.9}, "As 4p": {"electrons_per_atom": 3.6, "centre_eV": -3.8, "lower_mark_eV": -5.9, "upper_mark_eV": -1.7}}, "states_at_the_fermi_level_per_eV_per_atom": 0.12, "mean_states_per_eV_per_atom_in_ranges_from_the_fermi_level": {"−1.5 to 0 eV": 0.7, "−0.3 to 0 eV": 0.24, "0 to 0.3 eV": 0.22, "0 to 1.5 eV": 0.65}, "shares_at_the_fermi_level_percent": {"V 3d": 46, "Nb 4d": 37, "As 4p": 13, "As 4s": 1, "the rest": 3}, "states_at_the_fermi_level_per_eV_per_atom_of_its_element": {"Nb 4d": 0.18, "V 3d": 0.22, "As 4s": 0.002, "As 4p": 0.032}}, "ground_state": {"method": "r²SCAN", "program": "our DFT code", "energy_above_hull_meV_per_atom": 83, "magnetic_order": "antiferromagnetic"}, "notes_on_the_results": {"notes": ["Part of Nb 4d lies far down, among the s bands, which pull its lower mark down to −7.6 eV, so that isn't given as a value.", "Within 1.5 eV of the Fermi level the density of states, per eV and atom and averaged over about 0.1 eV, is highest (1.15) at −0.75 eV. It stays above half of that from −1.38 to −0.38 eV. Within 1.5 eV of the Fermi level it is lowest (0.12) at +0.05 eV.", "The remaining notes are on the crystal's structure and ground state.", "Only some starts reach its moments, and DFT often gives such a metal moments that the real one lacks, so this one's may not be real.", "The ground state's bands, in r²SCAN, touch or overlap only slightly, and that functional can close a real gap."]}, "run_times": {"this_property": ["Our DFT code, r²SCAN single point with density of states (16 atoms, 180 k-points, 1,045-point k-mesh for the density of states, spin-polarised): 3.6 min on 16 vCPUs (Intel Xeon)."]}}